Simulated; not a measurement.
{"formula": "Sr6Si2O", "space_group": "P2_1/c", "property": "effective masses", "method": {"name": "r²SCAN without spin–orbit coupling or phonons, as the bare bands' conductivity masses, averaged over each edge's carriers at 300 K", "program": "The DFT code and BoltzTraP2 26.3.1", "known_error": "In our tests against HSE06 with spin–orbit coupling, r²SCAN's mean masses were 8% off for the electrons of 12 semiconductors and 13% off for the holes of nine, which were mostly too light."}, "notes": ["A carrier's mass is the harmonic mean over directions.", "The distance to the next band is the least at one k-point, among the states within 0.1 eV of the edge.", "Coordinates of k are in the reciprocal axes of the conventional cell."], "caution": "Some of these results are doubtful; see the notes after them.", "structure": {"cell": {"a": 7.205, "b": 7.627, "c": 12.574, "beta": 124.84}, "sites": [["Sr", "4e", 0.1511, 0.0254, 0.2421], ["Sr", "4e", 0.2358, 0.7052, 0.0486], ["Sr", "4e", 0.3409, 0.1868, 0.0482], ["Si", "4e", 0.2692, 0.0672, 0.7503], ["O", "2a", 0, 0, 0]], "relaxed_in": "r²SCAN", "starting_structure": "a calculated one from the Alexandria database"}, "values": {"electron_mass_mₑ": 1.2, "electron_masses_by_direction_mₑ": {"at 3° from a": 0.77, "along b": 1.1, "at 3° from the normal to the ab plane": 3.1}, "electron_density_of_states_mass_mₑ": 2.6, "effective_density_of_conduction_states_at_300_K_per_cm3": 1.1e+20, "conduction_bottom_at": "near k = (0, 0.07, 0.08)", "distance_to_the_next_conduction_band_eV": 0.0, "hole_mass_mₑ": 2.4, "hole_masses_by_direction_mₑ": {"at 7° from c": 1.3, "along b": 3.2, "at 7° from the normal to the bc plane": 4.8}, "hole_density_of_states_mass_mₑ": 3.0, "effective_density_of_valence_states_at_300_K_per_cm3": 1.3e+20, "valence_top_at": "zone-boundary point k = (0.5, 0, 0)", "distance_to_the_next_valence_band_eV": 0.0}, "ground_state": {"method": "r²SCAN", "program": "dft", "energy_above_hull_meV_per_atom": 72, "magnetic_order": "none", "kind_of_order_is_decided_in_this_method": false}, "notes_on_the_results": {"notes": ["HSE06 puts the conduction bottom near k = (0, 0, 0.33), so the electrons' masses may differ from these.", "The remaining notes are on the crystal's structure and ground state.", "A rougher run with a net moment of 2 μB held in the primitive cell lay 6.3 meV per atom lower, so a state with moments probably lies lower.", "In r²SCAN, a gap as narrow as this crystal's is often half the real one, or less."]}, "run_times": {"this_property": ["r²SCAN single point with band energies, 6 runs (18 atoms, 48 k-points): from 21 s (bands at 111 k-points) to 34 s (bands at 320 k-points) on 16 vCPUs (AMD EPYC), summing to 3.0 min.", "r²SCAN single point with band energies (18 atoms, 48 k-points, bands at 1 k-point): 26 s on 4 vCPUs (AMD EPYC).", "BoltzTraP2, band interpolation and Boltzmann transport (18 atoms, 8 bands, 591 irreducible k-points): 11 s on 4 vCPUs (AMD EPYC).", "Together these used 50 vCPU-minutes."]}}